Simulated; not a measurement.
{"material": "amorphous SiO₂/largely crystalline HfO₂ with an oxide layer of Ra, at 3.6×10¹⁴ cations/cm²", "family": "thinner and thicker dipole layers between amorphous silica and largely crystalline hafnia", "design": {"dopant": "Ra", "codopant": null, "share": 50, "cations": 4}, "added_cations_1e14_per_cm2": {"Ra": 3.63}, "method": "Learned potentials made this structure. NEP89 quenched the two films, and PET-MAD relaxed them, and then, with every mass set to 25 u, melted the middle of the stack at 5000 K, held it at 3200 K for 4.5 ps, cooled it to 1400 K in 9 ps and then to 100 K, and relaxed it. r²SCAN at 500 eV (PAW, Γ point, dipole correction) then relaxed it for up to 12 steps, towards 0.12 eV/Å. Atoms tagged 0 stayed where the potentials put them, and those tagged 2 moved as one body. The undoped stacks' and crystalline oxides' values were calculated beforehand in the DFT code, with the same PAW files. A threshold shift is the vacuum step of a blank, which is the same stack with a layer of HfO₂, less this stack's. The blank's layer has as many cations as this one. What HSE06 adds to the blank is taken from a blank with eight. No cell was tested for whether bonds still join the silica to the hafnia.", "check_against_measurements": "At this dose the method failed its check. With La, Al and Y, mean shifts from the blank were 0.165 V off, where predicting no shift gives 0.166, though the three came out in the measured order. From the stack with no layer, which wasn't the check's zero, they were 0.05 V off. The measured values were interpolated or scaled from other doses, and the other elements and quantities are unchecked at this one. No measured shift was compared for Ra.", "limits": "There is no silicon channel, gate metal or fixed charge, and the layer was put at the interface by hand. The potentials have no explicit long-range electrostatics. PET-MAD's energies favour large dipoles more than r²SCAN's do, so it probably exaggerates differences between layers. The slab's free faces can set its gap. The melt's height is fixed by an assumed volume for each oxide, which the added thickness mostly repeats.", "note": "This is one small glass. Its step scatters from glass to glass by 0.6 to 1.2 V, depending on the layer, so only the mean of many is a prediction. A state's shares are as the DFT code divides it among the atoms, and another division would give other shares.", "zero_of_the_shifts": "The blank only adds HfO₂ to HfO₂, which should shift nothing, yet its vacuum step lies 0.21 ± 0.05 V from that of the stack with no layer, for an unknown cause. So the zero of these shifts is unsure by about that much, and those from the blank were mostly more negative than the measured ones.", "threshold_shift_of_all_cells_V": {"mean": -0.875, "standard_error": 0.082, "cells": 128, "mean_from_the_stack_with_no_layer": -0.662}, "r2SCAN": {"vacuum_step_hafnia_less_silica_eV": 0.158, "slab_gap_eV": 3.51, "highest_filled_state_shares": {"O": 0.92, "Si": 0.0, "Hf": 0.05, "Ra": 0.02}, "lowest_empty_state_shares": {"O": 0.69, "Si": 0.23, "Hf": 0.02, "Ra": 0.05}, "threshold_shift_V": -0.843, "largest_force_left_eV_per_angstrom": 0.117, "dopants": {"Ra": {"effective_coordination_number": 5.04, "oxygen_bond_angstrom": 2.752, "share_of_its_oxygens_on_Si": 0.24, "share_of_its_oxygens_on_Hf": 0.76}}, "Si_O_Si_bridges": 47, "oxygens_on_one_Si": 2, "O_O_bonds": 0}, "structure_from_the_learned_potentials": {"cell_angstrom": [10.5, 10.5, 29.0], "elements": "O O O Si O Si Si Si O O O O O O Si O Si Si O O O O O O Si O Si O O Si Si Si O Si O O O Si Si O O O O O O O O Si O O O Si O Si O O O O O O Si O Si O Si O Si O Si O Si O O O O O O O Hf O O O O O O Hf Hf Hf O Hf O Hf O O Hf O O O O O O O O O O Hf O O Hf O O O O Hf O Hf Hf O O O O Hf O Hf O O Hf O O O Hf Hf O O Hf Hf Hf Hf O Hf Hf O O Hf O Ra Ra O Ra O Ra O", "tags": "10100011111111100111100011000101010111110011101110101110000000100111000011211211212212221111122212121121122211221111222221211221111121222221222111111111", "positions_angstrom": [[5.889, 7.672, 11.668], [4.009, 0.845, 6.019], [9.896, 4.874, 11.676], [4.506, 9.771, 6.134], [3.148, 3.468, 6.486], [2.521, 4.906, 7.083], [3.745, 5.14, 9.994], [9.049, 2.958, 9.479], [3.815, 1.93, 12.965], [1.031, 6.761, 12.5], [9.201, 2.636, 12.74], [10.304, 9.291, 12.791], [3.086, 6.279, 10.898], [8.776, 7.092, 12.698], [5.24, 1.416, 12.357], [4.399, 2.02, 8.379], [7.486, 9.611, 6.325], [3.947, 2.168, 9.937], [3.55, 2.664, 17.767], [2.735, 1.289, 10.634], [7.738, 9.437, 12.241], [7.993, 0.663, 6.184], [10.472, 0.589, 6.569], [8.596, 8.468, 5.911], [6.224, 9.269, 11.636], [7.721, 6.167, 10.524], [9.773, 7.464, 6.467], [3.448, 8.718, 5.423], [9.188, 4.302, 8.596], [2.373, 1.716, 12.167], [3.411, 1.947, 7.082], [8.513, 5.721, 11.873], [0.634, 7.739, 5.578], [10.422, 3.335, 11.852], [2.069, 1.305, 7.74], [1.395, 3.026, 12.455], [1.277, 7.794, 9.955], [9.111, 8.564, 12.021], [1.944, 7.338, 11.37], [7.804, 3.02, 10.546], [2.666, 6.396, 6.375], [0.243, 10.16, 8.964], [9.318, 8.511, 10.434], [3.404, 3.621, 10.415], [2.482, 8.788, 11.972], [9.349, 5.873, 6.394], [5.988, 9.758, 10.112], [1.446, 9.385, 13.09], [5.394, 10.311, 12.584], [8.902, 1.745, 8.462], [5.272, 1.807, 10.794], [9.834, 4.478, 7.108], [5.33, 5.263, 10.344], [7.716, 3.082, 12.162], [10.392, 2.704, 10.367], [1.863, 9.152, 7.263], [10.144, 7.732, 8.044], [6.03, 9.548, 5.552], [9.42, 3.087, 6.303], [0.948, 4.583, 7.257], [9.185, 1.55, 6.862], [3.348, 5.159, 8.44], [6.161, 6.632, 10.403], [7.209, 9.273, 7.888], [2.166, 7.961, 6.149], [6.586, 2.182, 12.923], [0.023, 8.578, 9.347], [7.53, 4.639, 12.652], [1.078, 0.036, 7.624], [4.611, 9.432, 7.732], [5.838, 8.989, 8.686], [5.655, 7.423, 9.075], [0.676, 0.849, 19.925], [9.408, 7.675, 16.271], [1.756, 4.364, 23.525], [9.987, 4.28, 16.015], [5.835, 7.886, 19.937], [4.195, 0.855, 23.575], [9.823, 0.89, 18.269], [0.61, 6.184, 17.918], [1.791, 2.617, 21.568], [8.778, 2.69, 18.199], [1.755, 0.864, 23.521], [7.008, 7.858, 23.526], [6.025, 9.355, 17.872], [5.633, 4.358, 22.052], [0.384, 4.36, 22.049], [8.301, 6.107, 23.149], [0.714, 4.355, 19.852], [7.215, 2.521, 19.471], [8.386, 7.786, 19.462], [1.983, 6.123, 19.442], [1.602, 0.537, 12.926], [4.198, 4.357, 23.576], [5.632, 0.856, 22.053], [9.445, 0.86, 23.577], [5.875, 6.148, 17.9], [1.793, 9.608, 21.567], [0.719, 9.675, 17.904], [9.448, 4.359, 23.575], [3.204, 0.845, 19.543], [3.176, 7.871, 19.697], [9.764, 2.612, 21.759], [6.073, 2.871, 17.858], [0.827, 2.478, 17.917], [8.299, 9.607, 23.151], [9.769, 9.612, 21.762], [4.516, 2.607, 21.762], [7.28, 9.581, 19.449], [3.392, 6.092, 17.83], [7.043, 6.109, 21.566], [9.767, 6.109, 21.756], [0.681, 7.866, 19.896], [4.621, 4.38, 18.302], [8.53, 5.105, 18.712], [10.171, 4.276, 17.952], [8.298, 2.609, 23.152], [4.517, 9.606, 21.759], [7.044, 9.603, 21.568], [7.007, 4.361, 23.522], [1.757, 7.858, 23.519], [4.783, 0.826, 17.853], [1.794, 6.106, 21.563], [9.94, 8.015, 18.111], [9.535, 0.974, 16.198], [4.518, 6.106, 21.759], [0.382, 0.862, 22.052], [5.906, 0.88, 19.699], [3.245, 4.354, 19.73], [6.002, 4.358, 19.923], [2.083, 9.656, 19.436], [2.144, 2.554, 19.453], [9.449, 7.857, 23.572], [8.388, 0.826, 19.774], [0.384, 7.858, 22.047], [5.636, 7.856, 22.052], [3.048, 6.106, 23.148], [3.047, 2.608, 23.15], [4.197, 7.856, 23.576], [7.148, 6.179, 19.474], [3.049, 9.605, 23.15], [7.041, 2.607, 21.569], [7.004, 0.857, 23.522], [4.576, 7.856, 18.286], [5.541, 0.845, 16.1], [1.654, 0.939, 15.72], [7.828, 2.912, 15.678], [1.701, 9.04, 14.607], [0.81, 6.43, 15.036], [3.495, 9.574, 17.752], [7.704, 9.536, 15.519], [8.666, 9.695, 17.951]]}, "structure_after_r2SCAN": {"cell_angstrom": [10.5, 10.5, 29.0], "elements": "O O O Si O Si Si Si O O O O O O Si O Si Si O O O O O O Si O Si O O Si Si Si O Si O O O Si Si O O O O O O O O Si O O O Si O Si O O O O O O Si O Si O Si O Si O Si O Si O O O O O O O Hf O O O O O O Hf Hf Hf O Hf O Hf O O Hf O O O O O O O O O O Hf O O Hf O O O O Hf O Hf Hf O O O O Hf O Hf O O Hf O O O Hf Hf O O Hf Hf Hf Hf O Hf Hf O O Hf O Ra Ra O Ra O Ra O", "tags": "10100011111111100111100011000101010111110011101110101110000000100111000011211211212212221111122212121121122211221111222221211221111121222221222111111111", "positions_angstrom": [[5.876, 7.705, 11.664], [4.009, 0.845, 6.019], [9.92, 4.903, 11.59], [4.506, 9.771, 6.134], [3.148, 3.468, 6.486], [2.521, 4.906, 7.083], [3.74, 5.162, 10.003], [9.053, 2.957, 9.489], [3.857, 1.99, 12.984], [1.126, 6.665, 12.625], [9.253, 2.694, 12.742], [10.32, 9.314, 12.803], [3.08, 6.324, 10.862], [8.812, 7.126, 12.656], [5.277, 1.469, 12.36], [4.399, 2.02, 8.379], [7.486, 9.611, 6.325], [3.96, 2.184, 9.951], [4.005, 2.859, 18.032], [2.772, 1.294, 10.673], [7.728, 9.474, 12.274], [7.993, 0.663, 6.184], [10.472, 0.589, 6.569], [8.596, 8.468, 5.911], [6.226, 9.305, 11.647], [7.721, 6.192, 10.508], [9.773, 7.464, 6.467], [3.448, 8.718, 5.423], [9.188, 4.302, 8.596], [2.406, 1.739, 12.209], [3.411, 1.947, 7.082], [8.552, 5.757, 11.845], [0.634, 7.739, 5.578], [10.463, 3.373, 11.825], [2.069, 1.305, 7.74], [1.437, 3.064, 12.408], [1.174, 7.749, 10.038], [9.104, 8.618, 12.036], [1.913, 7.314, 11.442], [7.826, 3.027, 10.564], [2.666, 6.396, 6.375], [0.243, 10.16, 8.964], [9.261, 8.594, 10.43], [3.399, 3.638, 10.397], [2.42, 8.795, 11.984], [9.349, 5.873, 6.394], [5.998, 9.767, 10.104], [1.452, 9.438, 13.14], [5.379, 10.357, 12.56], [8.902, 1.745, 8.462], [5.299, 1.854, 10.79], [9.834, 4.478, 7.108], [5.322, 5.284, 10.364], [7.757, 3.125, 12.187], [10.408, 2.705, 10.349], [1.863, 9.152, 7.263], [10.144, 7.732, 8.044], [6.03, 9.548, 5.552], [9.42, 3.087, 6.303], [0.948, 4.583, 7.257], [9.185, 1.55, 6.862], [3.348, 5.159, 8.44], [6.16, 6.651, 10.419], [7.209, 9.273, 7.888], [2.166, 7.961, 6.149], [6.619, 2.233, 12.927], [-0.013, 8.582, 9.373], [7.582, 4.689, 12.652], [1.078, 0.036, 7.624], [4.611, 9.432, 7.732], [5.838, 8.989, 8.686], [5.655, 7.423, 9.075], [1.171, 1.038, 20.139], [9.918, 7.845, 16.506], [2.25, 4.553, 23.772], [10.128, 4.603, 16.376], [6.345, 8.046, 20.193], [4.689, 1.044, 23.822], [10.322, 1.049, 18.405], [0.998, 6.303, 18.21], [2.285, 2.806, 21.815], [9.19, 2.753, 18.218], [2.249, 1.053, 23.768], [7.502, 8.047, 23.772], [6.512, 9.568, 18.15], [6.127, 4.547, 22.298], [0.878, 4.55, 22.296], [8.795, 6.296, 23.396], [1.175, 4.517, 20.116], [7.794, 2.811, 19.694], [8.875, 7.846, 19.592], [2.434, 6.293, 19.681], [1.651, 0.58, 13.004], [4.692, 4.546, 23.822], [6.126, 1.045, 22.299], [9.939, 1.049, 23.824], [6.387, 6.308, 18.155], [2.287, 9.798, 21.814], [1.254, 9.844, 18.115], [9.942, 4.548, 23.822], [3.696, 1.039, 19.777], [3.666, 8.053, 19.958], [10.258, 2.801, 22.006], [6.528, 3.039, 18.146], [1.276, 2.71, 18.118], [8.793, 9.796, 23.398], [10.263, 9.801, 22.008], [5.01, 2.796, 22.009], [7.779, 9.8, 19.696], [3.865, 6.294, 18.087], [7.537, 6.298, 21.813], [10.261, 6.298, 22.003], [1.17, 8.067, 20.135], [5.072, 4.562, 18.573], [8.89, 4.802, 19.474], [10.515, 4.376, 18.253], [8.792, 2.798, 23.399], [5.011, 9.795, 22.006], [7.538, 9.792, 21.815], [7.501, 4.55, 23.769], [2.251, 8.047, 23.766], [5.295, 1.065, 18.148], [2.288, 6.295, 21.81], [10.456, 8.198, 18.327], [10.086, 1.026, 16.367], [5.012, 6.296, 22.006], [0.876, 1.052, 22.299], [6.43, 1.06, 19.977], [3.674, 4.548, 19.973], [6.367, 4.557, 20.195], [2.579, 9.844, 19.68], [2.589, 2.744, 19.676], [9.943, 8.046, 23.818], [8.902, 1.056, 19.971], [0.878, 8.047, 22.294], [6.13, 8.045, 22.299], [3.542, 6.295, 23.394], [3.541, 2.797, 23.397], [4.691, 8.045, 23.822], [7.633, 6.301, 19.75], [3.543, 9.794, 23.396], [7.535, 2.796, 21.816], [7.498, 1.047, 23.769], [5.072, 8.044, 18.563], [5.898, 1.05, 16.333], [2.311, 0.77, 15.952], [8.176, 2.942, 15.833], [1.794, 9.061, 14.628], [1.228, 6.436, 15.283], [3.978, 9.746, 17.998], [8.214, 9.642, 15.795], [9.173, 9.85, 18.224]]}, "run_times": ["melt and quench of 2 cells with the learned potential PET-MAD, 64 runs (152 atoms): 1,861 to 4,522 s each on 4 vCPUs (AMD EPYC, Intel Xeon).", "r²SCAN relaxation, 128 runs (152 atoms): 225 to 1,373 s each on 16 vCPUs (AMD EPYC, Intel Xeon).", "HSE06 single point, 4 runs (152 atoms): 377 to 443 s each on 16 vCPUs (AMD EPYC)."]}